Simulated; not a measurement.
{"formula": "NbCoRhPt", "space_group": "Pmmm", "property": "electric field gradients and quadrupole couplings", "method": {"name": "r²SCAN", "program": "dft", "known_error": "These runs use the DFT code's usual PAW data, as the ground state did."}, "notes": ["The gradients are for atoms at rest. Vzz is the tensor's principal value of largest size. A coupling is the size of eQVzz/h, for the isotope's tabulated quadrupole moment Q (Stone, IAEA, INDC(NDS)-0833, 2021).", "Spin–orbit coupling is left out, which can move the gradients at and beside Pt. In our tests it moved some heavy elements' by next to nothing, and Bi's in Bi₂Se₃ by over half.", "We haven't compared a gradient at Pt with measurement, so the known error doesn't cover it.", "The gradients are those of the magnetic state, whose order, uneven filling of the orbitals or slight distortion can give a site a gradient or an asymmetry that the structure's symmetry forbids. Where it makes a site's atoms differ, the largest is given. An NQR line leaves out the hyperfine field of that order, which would split it.", "The remaining notes are on the crystal's structure and ground state.", "r²SCAN puts the magnetic metals Cr, Fe and Co too low in energy beside many of their compounds, so one that has been made can seem unstable, most of all where that element is among its competing phases.", "r²SCAN can give a metal moments that are too large, or that the real one lacks, and can choose the wrong order."], "caution": "Some of these results are doubtful; see the notes after them.", "values": {"sites": {"Nb": {"Vzz_1e21_V_per_m2": -1.58, "asymmetry": 0.81, "isotope": "93Nb", "quadrupole_coupling_size_MHz": 12.2, "highest_NQR_line_MHz": 1.93}, "Co": {"Vzz_1e21_V_per_m2": 0.91, "asymmetry": 0.44, "isotope": "59Co", "quadrupole_coupling_size_MHz": 9.23, "highest_NQR_line_MHz": 1.94}, "Rh": {"Vzz_1e21_V_per_m2": 2.25, "asymmetry": 0.81}, "Pt": {"Vzz_1e21_V_per_m2": 4.86, "asymmetry": 0.7, "Vzz_axis": "along b"}}}, "structure": {"cell": {"a": 3.796, "b": 3.819, "c": 3.921}, "sites": [["Nb", "1a", 0, 0, 0], ["Co", "1d", 0.5, 0, 0.5], ["Rh", "1f", 0.5, 0.5, 0], ["Pt", "1g", 0, 0.5, 0.5]], "relaxed_in": "r²SCAN", "starting_structure": "a calculated one from the Alexandria database"}, "ground_state": {"method": "r²SCAN", "program": "dft", "energy_above_hull_meV_per_atom": 12, "magnetic_order": "antiferromagnetic"}, "notes_on_the_results": {"notes": ["By Löwdin's projections in the DFT code, Pt's d orbitals hold 8.87 electrons, and dxy + dx²−y² − (dxz + dyz)/2 − dz² is 0.00, with z along the axis of Vzz. These counts move charge from anions to cations, so they compare only between sites with like neighbours, and to about 0.03 electron. A positive imbalance makes Vzz more positive, but uneven p orbitals, which aren't counted, often outweigh it.", "The gradient at Pt is what is left of large parts that cancel.", "At Nb, Co and Rh, a coarser mesh of k-points may change the gradient by up to a quarter, or by 0.04 × 10²¹ V/m² where it is small.", "Where the asymmetry is near 1, Vzz's sign and axis say little."]}, "run_times": {"this_property": ["r²SCAN single point with electric field gradients (8 atoms, 3,564 k-points, spin-polarised): 2.5 min on 16 vCPUs (Intel Xeon).", "r²SCAN single point with electric field gradients on a coarser k-mesh as a check (8 atoms, 1,584 k-points, spin-polarised): 72 s on 16 vCPUs (Intel Xeon).", "r²SCAN single point (8 atoms, 800 k-points, spin-polarised): 33 s on 16 vCPUs (AMD EPYC).", "Together these used 67 vCPU-minutes."]}}